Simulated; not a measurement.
{"formula": "Na3AuO2", "space_group": "P4_2/mnm", "property": "effective masses", "method": {"name": "r²SCAN without spin–orbit coupling or phonons, as the bare bands' conductivity masses, averaged over each edge's carriers at 300 K", "program": "The DFT code and BoltzTraP2 26.3.1", "known_error": "We have no test on bands as narrow as its holes', whose masses depend strongly on the functional, and whose real carriers often hop as small polarons, while in our tests the electrons' masses of 12 semiconductors were 8% off HSE06's."}, "notes": ["A carrier's mass is the harmonic mean over directions.", "The distance to the next band is the least at one k-point, among the states within 0.1 eV of the edge.", "A density-of-states mass gives the effective density of states at 300 K, and can lie under the conductivity mass where a band isn't parabolic.", "Spin–orbit coupling on its heavy atoms can change the masses markedly.", "The remaining notes are on the crystal's structure and ground state.", "In our tests on compounds of Rh, Ir, Pd, Pt or Au with oxygen or a halogen, the gap in r²SCAN was typically 30 to 50% narrower than HSE06's, which may itself be too wide."], "structure": {"cell": {"a": 9.655, "c": 4.566}, "sites": [["Na", "4f", 0.1561, 0.1561, 0], ["Na", "8i", 0.1507, 0.4857, 0], ["Au", "4g", 0.1672, 0.8328, 0], ["O", "8i", 0.0167, 0.6898, 0]], "relaxed_in": "r²SCAN", "starting_structure": "a calculated one from the Materials Project"}, "values": {"electron_mass_mₑ": 1.5, "electron_masses_by_direction_mₑ": {"in the ab plane": 1.4, "along c": 1.7}, "electron_density_of_states_mass_mₑ": 1.5, "effective_density_of_conduction_states_at_300_K_per_cm3": 4.6e+19, "conduction_bottom_at": "Γ", "distance_to_the_next_conduction_band_eV": 0.37, "hole_mass_mₑ": 5.4, "hole_masses_by_direction_mₑ": {"in the ab plane": 5.2, "along c": 6.0}, "hole_density_of_states_mass_mₑ": 4.9, "effective_density_of_valence_states_at_300_K_per_cm3": 2.7e+20, "valence_top_at": "Γ", "distance_to_the_next_valence_band_eV": 0.0}, "ground_state": {"method": "r²SCAN", "program": "dft", "energy_above_hull_meV_per_atom": 0, "magnetic_order": "none"}, "run_times": {"this_property": ["r²SCAN single point with band energies, 6 runs (24 atoms, 24 k-points): from 8 s (bands at 21 k-points) to 38 s (bands at 320 k-points) on 16 vCPUs (AMD EPYC), summing to 2.0 min.", "BoltzTraP2, band interpolation and Boltzmann transport (24 atoms, 10 bands, 270 irreducible k-points): 9 s on 4 vCPUs (Intel Xeon).", "Together these used 33 vCPU-minutes."]}}